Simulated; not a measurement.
{"material": "amorphous Sm₀.₇Mg₀.₃O₁.₃₅ on GaN", "family": "amorphous insulators on GaN and silicon carbide", "design": {"channel": "GaN", "host": "Sm", "guest": "Mg", "share": 0.3, "nitrogen": 0}, "what": "one periodic stack of amorphous Sm₀.₇Mg₀.₃O₁.₃₅ and GaN(0001), with two interfaces", "formula": "Ga120Mg14Sm32H18N120O71", "method": "Quenched from the melt with the learned potential PET-MAD, and partly relaxed in r²SCAN (our DFT code) with the channel's inner planes held. The barriers use this stack's line-up, HSE06 edges for the channel, and dielectric-dependent PBE0 edges for the vibrating glass. The channel is two mirrored halves, whose backs are capped with hydrogen and face each other across a gap.", "check_against_measurements": {"summary": "Barriers for holes were compared with 18 photoemission values from three groups, mostly of simple oxides on GaN. A change of insulator within one group's values was 0.63 eV off, against 1.03 eV for predicting no change, but among the metal oxides alone it was hardly better than predicting no change. Barriers for electrons failed the same check (1.6 eV off, no better than no change), and oxynitrides, the interface's own dipole and the other properties are unchecked.", "properties": {"barrier for holes": {"bar": "missed, with an error in a change of 0.63 eV, where 0.5 was allowed and predicting no change gives 1.03", "least_change_taken_as_resolved": "0.65 eV"}}, "failed": {"barrier for electrons": "an error in a change of 1.63 eV, against a bar of 0.50 and 1.60 for predicting no change"}}, "known_limit": "Against 12 measured cases on GaN and SiC, ten of this method's conduction edges were within about 0.8 eV, as often high as low. MgO's was about 3 eV too low, and that of an oxide of Al and Ti 1.5 eV too high. So a change in the barrier for electrons between insulators was no better than predicting none. Where our DFT code holds a lanthanide's 4f shell in the core, it uses pslibrary's PAW files with an added f projector. That projector was set by agreement with VASP, so a repeat in VASP isn't wholly independent.", "caveats": ["The learned potential treated Sm as Y. DFT has Sm with its 4f shell in the core, so the edges leave out any 4f levels.", "By our own rule, a cell is partly crystallised if its cations' strongest Bragg peak is over half a perfect crystal's. Glassy ones have 0.15 to 0.4 of it, and some lie between.", "The hybrid's gaps of these glasses can miss those of real films by about 2 eV either way. Silica's is 9.9 eV against a measured 8.9 (Afanas'ev and Stesmans, 2000), and MgO's barriers on GaN are 2.3 eV for holes and 0.1 for electrons, against a measured 1.2 and 2.8 (Supardan and colleagues, 2019)."], "quench_ps": 13.8, "partly_crystallised": false, "strongest_bragg_peak_of_the_cations": 0.267, "barriers_ev": {"electrons": 1.537, "holes": 0.631}, "r2scan_gap_at_one_k_point_ev": 2.243, "largest_force_left_ev_angstrom": 0.213, "structure_from_learned_potential": {"lattice_angstrom": [[9.567, 5.524, 0.0], [-9.567, 5.524, 0.0], [0.0, 0.0, 46.514]], "sites_fractional": [["Ga", 0.0143, 0.4917, 0.6028], ["Ga", 0.1644, 0.8333, 0.6041], ["Ga", 0.0028, 0.0041, 0.6023], ["Ga", 0.1554, 0.3414, 0.6001], ["Ga", 0.3342, 0.6652, 0.6055], ["Ga", 0.3275, 0.1813, 0.6046], ["Ga", 0.5052, 0.5052, 0.6061], ["Ga", 0.6695, 0.8376, 0.6061], ["Ga", 0.4949, 0.0011, 0.5958], ["Ga", 0.6678, 0.3351, 0.6038], ["Ga", 0.8399, 0.6777, 0.6038], ["Ga", 0.8262, 0.1657, 0.6042], ["N", 0.1706, 0.6685, 0.59], ["N", 0.3293, 0.0077, 0.591], ["N", 0.163, 0.1753, 0.5884], ["N", 0.3369, 0.5019, 0.59], ["N", 0.5002, 0.835, 0.5904], ["N", 0.5035, 0.3389, 0.59], ["N", 0.6684, 0.6713, 0.5903], ["N", 0.8313, 0.0011, 0.5902], ["N", 0.6624, 0.1676, 0.589], ["N", 0.843, 0.5036, 0.5925], ["N", 0.0041, 0.8381, 0.5885], ["N", 0.9842, 0.3222, 0.5858], ["Ga", 0.1675, 0.6669, 0.5478], ["Ga", 0.3305, 0.0011, 0.5472], ["Ga", 0.1659, 0.1675, 0.547], ["Ga", 0.3351, 0.5006, 0.5479], ["Ga", 0.5004, 0.8313, 0.5473], ["Ga", 0.5003, 0.3345, 0.5481], ["Ga", 0.6665, 0.6669, 0.5482], ["Ga", 0.8329, 0.0001, 0.5481], ["Ga", 0.6687, 0.1689, 0.5466], ["Ga", 0.8353, 0.501, 0.5486], ["Ga", 0.0001, 0.8336, 0.5472], ["Ga", 0.998, 0.3319, 0.5454], ["N", 0.0, 0.5, 0.5336], ["N", 0.1667, 0.8333, 0.5336], ["N", 0.0, 0.0, 0.5336], ["N", 0.1667, 0.3333, 0.5336], ["N", 0.3333, 0.6667, 0.5336], ["N", 0.3333, 0.1667, 0.5336], ["N", 0.5, 0.5, 0.5336], ["N", 0.6667, 0.8333, 0.5336], ["N", 0.5, 0.0, 0.5336], ["N", 0.6667, 0.3333, 0.5336], ["N", 0.8333, 0.6667, 0.5336], ["N", 0.8333, 0.1667, 0.5336], ["Ga", 0.0, 0.5, 0.4915], ["Ga", 0.1667, 0.8333, 0.4915], ["Ga", 0.0, 0.0, 0.4915], ["Ga", 0.1667, 0.3333, 0.4915], ["Ga", 0.3333, 0.6667, 0.4915], ["Ga", 0.3333, 0.1667, 0.4915], ["Ga", 0.5, 0.5, 0.4915], ["Ga", 0.6667, 0.8333, 0.4915], ["Ga", 0.5, 0.0, 0.4915], ["Ga", 0.6667, 0.3333, 0.4915], ["Ga", 0.8333, 0.6667, 0.4915], ["Ga", 0.8333, 0.1667, 0.4915], ["N", 0.1667, 0.6667, 0.4778], ["N", 0.3333, 1.0, 0.4778], ["N", 0.1667, 0.1667, 0.4778], ["N", 0.3333, 0.5, 0.4778], ["N", 0.5, 0.8333, 0.4778], ["N", 0.5, 0.3333, 0.4778], ["N", 0.6667, 0.6667, 0.4778], ["N", 0.8333, 1.0, 0.4778], ["N", 0.6667, 0.1667, 0.4778], ["N", 0.8333, 0.5, 0.4778], ["N", 0.0, 0.8333, 0.4778], ["N", 1.0, 0.3333, 0.4778], ["Ga", 0.1667, 0.6667, 0.4357], ["Ga", 0.3333, 1.0, 0.4357], ["Ga", 0.1667, 0.1667, 0.4357], ["Ga", 0.3333, 0.5, 0.4357], ["Ga", 0.5, 0.8333, 0.4357], ["Ga", 0.5, 0.3333, 0.4357], ["Ga", 0.6667, 0.6667, 0.4357], ["Ga", 0.8333, 1.0, 0.4357], ["Ga", 0.6667, 0.1667, 0.4357], ["Ga", 0.8333, 0.5, 0.4357], ["Ga", 0.0, 0.8333, 0.4357], ["Ga", 1.0, 0.3333, 0.4357], ["N", 0.0, 0.5, 0.4219], ["N", 0.1667, 0.8333, 0.4219], ["N", 0.0, 0.0, 0.4219], ["N", 0.1667, 0.3333, 0.4219], ["N", 0.3333, 0.6667, 0.4219], ["N", 0.3333, 0.1667, 0.4219], ["N", 0.5, 0.5, 0.4219], ["N", 0.6667, 0.8333, 0.4219], ["N", 0.5, 0.0, 0.4219], ["N", 0.6667, 0.3333, 0.4219], ["N", 0.8333, 0.6667, 0.4219], ["N", 0.8333, 0.1667, 0.4219], ["Ga", 0.0, 0.5, 0.3799], ["Ga", 0.1667, 0.8333, 0.3799], ["Ga", 0.0, 0.0, 0.3799], ["Ga", 0.1667, 0.3333, 0.3799], ["Ga", 0.3333, 0.6667, 0.3799], ["Ga", 0.3333, 0.1667, 0.3799], ["Ga", 0.5, 0.5, 0.3799], ["Ga", 0.6667, 0.8333, 0.3799], ["Ga", 0.5, 0.0, 0.3799], ["Ga", 0.6667, 0.3333, 0.3799], ["Ga", 0.8333, 0.6667, 0.3799], ["Ga", 0.8333, 0.1667, 0.3799], ["N", 0.1667, 0.6667, 0.3661], ["N", 0.3333, 1.0, 0.3661], ["N", 0.1667, 0.1667, 0.3661], ["N", 0.3333, 0.5, 0.3661], ["N", 0.5, 0.8333, 0.3661], ["N", 0.5, 0.3333, 0.3661], ["N", 0.6667, 0.6667, 0.3661], ["N", 0.8333, 1.0, 0.3661], ["N", 0.6667, 0.1667, 0.3661], ["N", 0.8333, 0.5, 0.3661], ["N", 0.0, 0.8333, 0.3661], ["N", 1.0, 0.3333, 0.3661], ["H", 0.3333, 1.0, 0.3442], ["H", 0.1667, 0.1667, 0.3442], ["H", 0.3333, 0.5, 0.3442], ["H", 0.5, 0.8333, 0.3442], ["H", 0.6667, 0.6667, 0.3442], ["H", 0.6667, 0.1667, 0.3442], ["H", 0.8333, 0.5, 0.3442], ["H", 0.0, 0.8333, 0.3442], ["H", 1.0, 0.3333, 0.3442], ["Ga", 0.9999, 0.4983, 0.007], ["Ga", 0.1711, 0.8348, 0.9979], ["Ga", 0.991, 0.9886, 0.9997], ["Ga", 0.1729, 0.3406, 0.0002], ["Ga", 0.3377, 0.6667, 0.0001], ["Ga", 0.3308, 0.165, 0.0094], ["Ga", 0.5021, 0.4977, 0.9995], ["Ga", 0.6651, 0.8308, 0.9982], ["Ga", 0.5035, 0.9987, 0.9987], ["Ga", 0.6629, 0.3228, 0.9982], ["Ga", 0.833, 0.6614, 0.9998], ["Ga", 0.8333, 0.1638, 0.9978], ["N", 0.1676, 0.6672, 0.0134], ["N", 0.3344, 0.9984, 0.0143], ["N", 0.1611, 0.1636, 0.0132], ["N", 0.3383, 0.501, 0.0147], ["N", 0.5002, 0.8338, 0.0141], ["N", 0.5013, 0.3307, 0.0147], ["N", 0.6682, 0.6641, 0.0135], ["N", 0.8325, 0.9992, 0.0137], ["N", 0.6689, 0.1633, 0.0134], ["N", 0.8285, 0.4914, 0.0138], ["N", 0.0021, 0.829, 0.0135], ["N", 0.0012, 0.3313, 0.0139], ["Ga", 0.1685, 0.6685, 0.0562], ["Ga", 0.3339, 0.9973, 0.0567], ["Ga", 0.1633, 0.166, 0.0565], ["Ga", 0.3345, 0.5006, 0.056], ["Ga", 0.5009, 0.8337, 0.0555], ["Ga", 0.5028, 0.3358, 0.0568], ["Ga", 0.6669, 0.6673, 0.0552], ["Ga", 0.8322, 0.9995, 0.0552], ["Ga", 0.6671, 0.1659, 0.0551], ["Ga", 0.8311, 0.499, 0.0563], ["Ga", 0.0004, 0.8328, 0.0553], ["Ga", 0.9992, 0.3308, 0.0563], ["N", 0.0, 0.5, 0.0696], ["N", 0.1667, 0.8333, 0.0696], ["N", 0.0, 0.0, 0.0696], ["N", 0.1667, 0.3333, 0.0696], ["N", 0.3333, 0.6667, 0.0696], ["N", 0.3333, 0.1667, 0.0696], ["N", 0.5, 0.5, 0.0696], ["N", 0.6667, 0.8333, 0.0696], ["N", 0.5, 0.0, 0.0696], ["N", 0.6667, 0.3333, 0.0696], ["N", 0.8333, 0.6667, 0.0696], ["N", 0.8333, 0.1667, 0.0696], ["Ga", 0.0, 0.5, 0.1117], ["Ga", 0.1667, 0.8333, 0.1117], ["Ga", 0.0, 0.0, 0.1117], ["Ga", 0.1667, 0.3333, 0.1117], ["Ga", 0.3333, 0.6667, 0.1117], ["Ga", 0.3333, 0.1667, 0.1117], ["Ga", 0.5, 0.5, 0.1117], ["Ga", 0.6667, 0.8333, 0.1117], ["Ga", 0.5, 0.0, 0.1117], ["Ga", 0.6667, 0.3333, 0.1117], ["Ga", 0.8333, 0.6667, 0.1117], ["Ga", 0.8333, 0.1667, 0.1117], ["N", 0.1667, 0.6667, 0.1254], ["N", 0.3333, 1.0, 0.1254], ["N", 0.1667, 0.1667, 0.1254], ["N", 0.3333, 0.5, 0.1254], ["N", 0.5, 0.8333, 0.1254], ["N", 0.5, 0.3333, 0.1254], ["N", 0.6667, 0.6667, 0.1254], ["N", 0.8333, 1.0, 0.1254], ["N", 0.6667, 0.1667, 0.1254], ["N", 0.8333, 0.5, 0.1254], ["N", 0.0, 0.8333, 0.1254], ["N", 1.0, 0.3333, 0.1254], ["Ga", 0.1667, 0.6667, 0.1675], ["Ga", 0.3333, 1.0, 0.1675], ["Ga", 0.1667, 0.1667, 0.1675], ["Ga", 0.3333, 0.5, 0.1675], ["Ga", 0.5, 0.8333, 0.1675], ["Ga", 0.5, 0.3333, 0.1675], ["Ga", 0.6667, 0.6667, 0.1675], ["Ga", 0.8333, 1.0, 0.1675], ["Ga", 0.6667, 0.1667, 0.1675], ["Ga", 0.8333, 0.5, 0.1675], ["Ga", 0.0, 0.8333, 0.1675], ["Ga", 1.0, 0.3333, 0.1675], ["N", 0.0, 0.5, 0.1813], ["N", 0.1667, 0.8333, 0.1813], ["N", 0.0, 0.0, 0.1813], ["N", 0.1667, 0.3333, 0.1813], ["N", 0.3333, 0.6667, 0.1813], ["N", 0.3333, 0.1667, 0.1813], ["N", 0.5, 0.5, 0.1813], ["N", 0.6667, 0.8333, 0.1813], ["N", 0.5, 0.0, 0.1813], ["N", 0.6667, 0.3333, 0.1813], ["N", 0.8333, 0.6667, 0.1813], ["N", 0.8333, 0.1667, 0.1813], ["Ga", 0.0, 0.5, 0.2233], ["Ga", 0.1667, 0.8333, 0.2233], ["Ga", 0.0, 0.0, 0.2233], ["Ga", 0.1667, 0.3333, 0.2233], ["Ga", 0.3333, 0.6667, 0.2233], ["Ga", 0.3333, 0.1667, 0.2233], ["Ga", 0.5, 0.5, 0.2233], ["Ga", 0.6667, 0.8333, 0.2233], ["Ga", 0.5, 0.0, 0.2233], ["Ga", 0.6667, 0.3333, 0.2233], ["Ga", 0.8333, 0.6667, 0.2233], ["Ga", 0.8333, 0.1667, 0.2233], ["N", 0.1667, 0.6667, 0.2371], ["N", 0.3333, 1.0, 0.2371], ["N", 0.1667, 0.1667, 0.2371], ["N", 0.3333, 0.5, 0.2371], ["N", 0.5, 0.8333, 0.2371], ["N", 0.5, 0.3333, 0.2371], ["N", 0.6667, 0.6667, 0.2371], ["N", 0.8333, 1.0, 0.2371], ["N", 0.6667, 0.1667, 0.2371], ["N", 0.8333, 0.5, 0.2371], ["N", 0.0, 0.8333, 0.2371], ["N", 1.0, 0.3333, 0.2371], ["H", 0.3333, 1.0, 0.259], ["H", 0.1667, 0.1667, 0.259], ["H", 0.3333, 0.5, 0.259], ["H", 0.5, 0.8333, 0.259], ["H", 0.6667, 0.6667, 0.259], ["H", 0.6667, 0.1667, 0.259], ["H", 0.8333, 0.5, 0.259], ["H", 0.0, 0.8333, 0.259], ["H", 1.0, 0.3333, 0.259], ["O", 0.1682, 0.3168, 0.862], ["Sm", 0.0531, 0.3718, 0.7244], ["Sm", 0.4933, 0.9557, 0.8654], ["Sm", 0.3264, 0.312, 0.89], ["Sm", 0.2735, 0.4297, 0.6626], ["O", 0.7819, 0.0776, 0.7066], ["O", 0.2414, 0.2139, 0.8033], ["O", 0.7245, 0.3587, 0.8194], ["Sm", 0.2381, 0.552, 0.8663], ["O", 0.9199, 0.1029, 0.8284], ["O", 0.3137, 0.2295, 0.6415], ["Sm", 0.555, 0.5337, 0.7246], ["O", 0.4705, 0.4079, 0.8524], ["O", 0.2797, 0.7569, 0.8042], ["Sm", 0.3673, 0.6928, 0.731], ["Mg", 0.882, 0.5811, 0.8253], ["Mg", 0.7774, 0.9045, 0.8232], ["O", 0.5706, 0.7195, 0.7013], ["O", 0.6086, 0.9721, 0.8171], ["Sm", 0.9796, 0.5947, 0.8891], ["O", 0.9026, 0.1252, 0.9039], ["O", 0.0027, 0.7982, 0.9034], ["O", 0.68, 0.1717, 0.8689], ["O", 0.224, 0.1444, 0.9237], ["O", 0.1403, 0.2541, 0.7457], ["Mg", 0.6944, 0.6972, 0.6665], ["O", 0.5586, 0.4276, 0.7667], ["O", 0.185, 0.3569, 0.9614], ["O", 0.0265, 0.5389, 0.8455], ["O", 0.0817, 0.2472, 0.6855], ["O", 0.3537, 0.5068, 0.9021], ["Sm", 0.7189, 0.3509, 0.771], ["O", 0.8761, 0.8774, 0.6945], ["Sm", 0.9879, 0.8161, 0.7753], ["O", 0.4499, 0.7291, 0.8555], ["O", 0.5523, 0.1816, 0.6949], ["O", 0.8379, 0.3727, 0.7306], ["O", 0.2423, 0.0627, 0.7028], ["Sm", 0.3567, 0.8215, 0.932], ["Sm", 0.7618, 0.2514, 0.6843], ["Sm", 0.4198, 0.1484, 0.9391], ["O", 0.2734, 0.512, 0.8162], ["Sm", 0.643, 0.3551, 0.8646], ["Mg", 0.3032, 0.3661, 0.8288], ["Mg", 0.2012, 0.208, 0.7106], ["O", 0.5127, 0.5166, 0.6461], ["O", 0.6965, 0.5248, 0.6916], ["O", 0.659, 0.8321, 0.9603], ["Sm", 0.3987, 0.0118, 0.7193], ["O", 0.8044, 0.4077, 0.9063], ["O", 0.8509, 0.6441, 0.9613], ["Sm", 0.7433, 0.185, 0.9187], ["Sm", 0.4147, 0.9739, 0.791], ["O", 0.3533, 0.6716, 0.6448], ["O", 0.3622, 0.9936, 0.9033], ["Mg", 0.5067, 0.8019, 0.6695], ["O", 0.0201, 0.0093, 0.6409], ["O", 0.4926, 0.4698, 0.9608], ["O", 0.6332, 0.3018, 0.9594], ["O", 0.2099, 0.9727, 0.7793], ["Sm", 0.1712, 0.6647, 0.6714], ["Sm", 0.5994, 0.645, 0.8647], ["Mg", 0.3563, 0.5153, 0.944], ["Sm", 0.029, 0.1715, 0.785], ["O", 0.9756, 0.9681, 0.96], ["O", 0.5047, 0.165, 0.764], ["O", 0.1972, 0.6671, 0.8994], ["O", 0.1646, 0.8208, 0.6431], ["O", 0.8092, 0.1712, 0.6434], ["O", 0.5824, 0.9422, 0.9083], ["Sm", 0.8891, 0.5865, 0.7183], ["Sm", 0.8895, 0.0568, 0.6673], ["O", 0.3775, 0.8328, 0.6936], ["O", 0.2271, 0.5314, 0.6974], ["O", 0.117, 0.4386, 0.6319], ["O", 0.6753, 0.8509, 0.6459], ["O", 0.6482, 0.7034, 0.8163], ["Sm", 0.1922, 0.0174, 0.8266], ["Sm", 0.7561, 0.8868, 0.73], ["O", 0.4844, 0.0103, 0.9601], ["O", 0.785, 0.6883, 0.746], ["O", 0.3896, 0.0409, 0.8367], ["O", 0.3816, 0.3753, 0.7007], ["Mg", 0.65, 0.6214, 0.7803], ["O", 0.1043, 0.028, 0.8674], ["Sm", 0.042, 0.1682, 0.9403], ["O", 0.8455, 0.6943, 0.6431], ["Mg", 0.1788, 0.9752, 0.8993], ["O", 0.7804, 0.8679, 0.866], ["O", 0.8861, 0.9516, 0.7732], ["O", 0.5173, 0.3097, 0.9057], ["Mg", 0.9257, 0.8197, 0.8651], ["O", 0.1866, 0.8539, 0.9586], ["Mg", 0.3815, 0.2412, 0.7734], ["Sm", 0.4883, 0.3078, 0.6695], ["Sm", 0.0778, 0.9075, 0.6745], ["O", 0.1678, 0.5505, 0.7525], ["O", 0.9373, 0.4879, 0.6783], ["Mg", 0.8067, 0.519, 0.6567], ["O", 0.6713, 0.336, 0.6435], ["O", 0.0839, 0.752, 0.705], ["O", 0.9218, 0.2984, 0.7875], ["O", 0.3355, 0.6621, 0.9615], ["Mg", 0.9959, 0.1262, 0.867], ["Sm", 0.6736, 0.4977, 0.9343], ["Sm", 0.7329, 0.8751, 0.9184], ["O", 0.9808, 0.8137, 0.8228], ["Mg", 0.0013, 0.8136, 0.9455], ["O", 0.9186, 0.5867, 0.7826], ["Sm", 0.7821, 0.1912, 0.8262], ["Sm", 0.4536, 0.7165, 0.8056], ["O", 0.4462, 0.8896, 0.7519], ["Sm", 0.1031, 0.5439, 0.7962], ["O", 0.5187, 0.6669, 0.7601], ["O", 0.8554, 0.1817, 0.9588], ["O", 0.6626, 0.6588, 0.909], ["O", 0.7954, 0.5919, 0.8616]]}, "structure_after_r2scan": {"lattice_angstrom": [[9.567, 5.524, 0.0], [-9.567, 5.524, 0.0], [0.0, 0.0, 46.514]], "sites_fractional": [["Ga", 0.0136, 0.4907, 0.6027], ["Ga", 0.1654, 0.8324, 0.603], ["Ga", 0.0021, 0.0026, 0.6005], ["Ga", 0.155, 0.3406, 0.5995], ["Ga", 0.3351, 0.6643, 0.6044], ["Ga", 0.3275, 0.181, 0.6028], ["Ga", 0.5099, 0.5039, 0.6058], ["Ga", 0.6686, 0.8372, 0.6047], ["Ga", 0.4959, 0.0011, 0.5958], ["Ga", 0.6672, 0.3327, 0.6039], ["Ga", 0.8404, 0.6733, 0.6045], ["Ga", 0.8258, 0.1658, 0.6037], ["N", 0.1708, 0.6671, 0.5893], ["N", 0.3302, 0.0075, 0.5903], ["N", 0.1622, 0.1746, 0.5874], ["N", 0.3384, 0.4998, 0.5899], ["N", 0.4999, 0.8348, 0.5896], ["N", 0.5051, 0.3381, 0.5893], ["N", 0.6717, 0.6716, 0.5902], ["N", 0.831, 0.0015, 0.5894], ["N", 0.6625, 0.1669, 0.5885], ["N", 0.8424, 0.5012, 0.5922], ["N", 0.0026, 0.8343, 0.5882], ["N", 0.9846, 0.3219, 0.5854], ["Ga", 0.1673, 0.6664, 0.5477], ["Ga", 0.3309, 0.0012, 0.5471], ["Ga", 0.1659, 0.1677, 0.5465], ["Ga", 0.3354, 0.5002, 0.5479], ["Ga", 0.5003, 0.8315, 0.5471], ["Ga", 0.5011, 0.3349, 0.5479], ["Ga", 0.6673, 0.6671, 0.5483], ["Ga", 0.8327, 0.0005, 0.5478], ["Ga", 0.6685, 0.1688, 0.5466], ["Ga", 0.8353, 0.5008, 0.5489], ["Ga", 0.9995, 0.8325, 0.5471], ["Ga", 0.9979, 0.3318, 0.5454], ["N", 0.0, 0.5, 0.5336], ["N", 0.1667, 0.8333, 0.5336], ["N", 0.0, 0.0, 0.5336], ["N", 0.1667, 0.3333, 0.5336], ["N", 0.3333, 0.6667, 0.5336], ["N", 0.3333, 0.1667, 0.5336], ["N", 0.5, 0.5, 0.5336], ["N", 0.6667, 0.8333, 0.5336], ["N", 0.5, 0.0, 0.5336], ["N", 0.6667, 0.3333, 0.5336], ["N", 0.8333, 0.6667, 0.5336], ["N", 0.8333, 0.1667, 0.5336], ["Ga", 0.0, 0.5, 0.4915], ["Ga", 0.1667, 0.8333, 0.4915], ["Ga", 0.0, 0.0, 0.4915], ["Ga", 0.1667, 0.3333, 0.4915], ["Ga", 0.3333, 0.6667, 0.4915], ["Ga", 0.3333, 0.1667, 0.4915], ["Ga", 0.5, 0.5, 0.4915], ["Ga", 0.6667, 0.8333, 0.4915], ["Ga", 0.5, 0.0, 0.4915], ["Ga", 0.6667, 0.3333, 0.4915], ["Ga", 0.8333, 0.6667, 0.4915], ["Ga", 0.8333, 0.1667, 0.4915], ["N", 0.1667, 0.6667, 0.4778], ["N", 0.3333, 1.0, 0.4778], ["N", 0.1667, 0.1667, 0.4778], ["N", 0.3333, 0.5, 0.4778], ["N", 0.5, 0.8333, 0.4778], ["N", 0.5, 0.3333, 0.4778], ["N", 0.6667, 0.6667, 0.4778], ["N", 0.8333, 1.0, 0.4778], ["N", 0.6667, 0.1667, 0.4778], ["N", 0.8333, 0.5, 0.4778], ["N", 0.0, 0.8333, 0.4778], ["N", 1.0, 0.3333, 0.4778], ["Ga", 0.1667, 0.6667, 0.4357], ["Ga", 0.3333, 1.0, 0.4357], ["Ga", 0.1667, 0.1667, 0.4357], ["Ga", 0.3333, 0.5, 0.4357], ["Ga", 0.5, 0.8333, 0.4357], ["Ga", 0.5, 0.3333, 0.4357], ["Ga", 0.6667, 0.6667, 0.4357], ["Ga", 0.8333, 1.0, 0.4357], ["Ga", 0.6667, 0.1667, 0.4357], ["Ga", 0.8333, 0.5, 0.4357], ["Ga", 0.0, 0.8333, 0.4357], ["Ga", 1.0, 0.3333, 0.4357], ["N", 0.0, 0.5, 0.4219], ["N", 0.1667, 0.8333, 0.4219], ["N", 0.0, 0.0, 0.4219], ["N", 0.1667, 0.3333, 0.4219], ["N", 0.3333, 0.6667, 0.4219], ["N", 0.3333, 0.1667, 0.4219], ["N", 0.5, 0.5, 0.4219], ["N", 0.6667, 0.8333, 0.4219], ["N", 0.5, 0.0, 0.4219], ["N", 0.6667, 0.3333, 0.4219], ["N", 0.8333, 0.6667, 0.4219], ["N", 0.8333, 0.1667, 0.4219], ["Ga", 0.0, 0.5, 0.3799], ["Ga", 0.1667, 0.8333, 0.3799], ["Ga", 0.0, 0.0, 0.3799], ["Ga", 0.1667, 0.3333, 0.3799], ["Ga", 0.3333, 0.6667, 0.3799], ["Ga", 0.3333, 0.1667, 0.3799], ["Ga", 0.5, 0.5, 0.3799], ["Ga", 0.6667, 0.8333, 0.3799], ["Ga", 0.5, 0.0, 0.3799], ["Ga", 0.6667, 0.3333, 0.3799], ["Ga", 0.8333, 0.6667, 0.3799], ["Ga", 0.8333, 0.1667, 0.3799], ["N", 0.1667, 0.6667, 0.3661], ["N", 0.3333, 1.0, 0.3661], ["N", 0.1667, 0.1667, 0.3661], ["N", 0.3333, 0.5, 0.3661], ["N", 0.5, 0.8333, 0.3661], ["N", 0.5, 0.3333, 0.3661], ["N", 0.6667, 0.6667, 0.3661], ["N", 0.8333, 1.0, 0.3661], ["N", 0.6667, 0.1667, 0.3661], ["N", 0.8333, 0.5, 0.3661], ["N", 0.0, 0.8333, 0.3661], ["N", 1.0, 0.3333, 0.3661], ["H", 0.3333, 1.0, 0.3442], ["H", 0.1667, 0.1667, 0.3442], ["H", 0.3333, 0.5, 0.3442], ["H", 0.5, 0.8333, 0.3442], ["H", 0.6667, 0.6667, 0.3442], ["H", 0.6667, 0.1667, 0.3442], ["H", 0.8333, 0.5, 0.3442], ["H", 0.0, 0.8333, 0.3442], ["H", 1.0, 0.3333, 0.3442], ["Ga", 0.9995, 0.4992, 0.0065], ["Ga", 0.1714, 0.8369, 0.9982], ["Ga", 0.9876, 0.9876, 0.0], ["Ga", 0.1726, 0.3412, 0.0012], ["Ga", 0.3352, 0.666, 0.0001], ["Ga", 0.3303, 0.1664, 0.01], ["Ga", 0.501, 0.4973, 0.9992], ["Ga", 0.6608, 0.8291, 0.9982], ["Ga", 0.5051, 0.0007, 0.9984], ["Ga", 0.6626, 0.3238, 0.9986], ["Ga", 0.833, 0.6625, 0.9996], ["Ga", 0.8313, 0.1634, 0.9994], ["N", 0.1662, 0.6684, 0.0137], ["N", 0.3359, 0.0004, 0.0142], ["N", 0.159, 0.1623, 0.0134], ["N", 0.3387, 0.5022, 0.0152], ["N", 0.4971, 0.8339, 0.0142], ["N", 0.5011, 0.3315, 0.015], ["N", 0.6677, 0.664, 0.0134], ["N", 0.8286, 0.9964, 0.0141], ["N", 0.6679, 0.1644, 0.0141], ["N", 0.8285, 0.4927, 0.0138], ["N", 0.0018, 0.83, 0.0137], ["N", 0.0004, 0.3323, 0.0143], ["Ga", 0.1684, 0.6685, 0.056], ["Ga", 0.3343, 0.9973, 0.0564], ["Ga", 0.1626, 0.1657, 0.0565], ["Ga", 0.3351, 0.5013, 0.0561], ["Ga", 0.5006, 0.8339, 0.0553], ["Ga", 0.503, 0.3363, 0.0568], ["Ga", 0.6668, 0.6672, 0.055], ["Ga", 0.8315, 0.9989, 0.0554], ["Ga", 0.6666, 0.166, 0.0554], ["Ga", 0.8311, 0.4992, 0.0561], ["Ga", 0.0002, 0.8327, 0.0553], ["Ga", 0.9992, 0.3315, 0.0564], ["N", 0.0, 0.5, 0.0696], ["N", 0.1667, 0.8333, 0.0696], ["N", 0.0, 0.0, 0.0696], ["N", 0.1667, 0.3333, 0.0696], ["N", 0.3333, 0.6667, 0.0696], ["N", 0.3333, 0.1667, 0.0696], ["N", 0.5, 0.5, 0.0696], ["N", 0.6667, 0.8333, 0.0696], ["N", 0.5, 0.0, 0.0696], ["N", 0.6667, 0.3333, 0.0696], ["N", 0.8333, 0.6667, 0.0696], ["N", 0.8333, 0.1667, 0.0696], ["Ga", 0.0, 0.5, 0.1117], ["Ga", 0.1667, 0.8333, 0.1117], ["Ga", 0.0, 0.0, 0.1117], ["Ga", 0.1667, 0.3333, 0.1117], ["Ga", 0.3333, 0.6667, 0.1117], ["Ga", 0.3333, 0.1667, 0.1117], ["Ga", 0.5, 0.5, 0.1117], ["Ga", 0.6667, 0.8333, 0.1117], ["Ga", 0.5, 0.0, 0.1117], ["Ga", 0.6667, 0.3333, 0.1117], ["Ga", 0.8333, 0.6667, 0.1117], ["Ga", 0.8333, 0.1667, 0.1117], ["N", 0.1667, 0.6667, 0.1254], ["N", 0.3333, 1.0, 0.1254], ["N", 0.1667, 0.1667, 0.1254], ["N", 0.3333, 0.5, 0.1254], ["N", 0.5, 0.8333, 0.1254], ["N", 0.5, 0.3333, 0.1254], ["N", 0.6667, 0.6667, 0.1254], ["N", 0.8333, 1.0, 0.1254], ["N", 0.6667, 0.1667, 0.1254], ["N", 0.8333, 0.5, 0.1254], ["N", 0.0, 0.8333, 0.1254], ["N", 1.0, 0.3333, 0.1254], ["Ga", 0.1667, 0.6667, 0.1675], ["Ga", 0.3333, 1.0, 0.1675], ["Ga", 0.1667, 0.1667, 0.1675], ["Ga", 0.3333, 0.5, 0.1675], ["Ga", 0.5, 0.8333, 0.1675], ["Ga", 0.5, 0.3333, 0.1675], ["Ga", 0.6667, 0.6667, 0.1675], ["Ga", 0.8333, 1.0, 0.1675], ["Ga", 0.6667, 0.1667, 0.1675], ["Ga", 0.8333, 0.5, 0.1675], ["Ga", 0.0, 0.8333, 0.1675], ["Ga", 1.0, 0.3333, 0.1675], ["N", 0.0, 0.5, 0.1813], ["N", 0.1667, 0.8333, 0.1813], ["N", 0.0, 0.0, 0.1813], ["N", 0.1667, 0.3333, 0.1813], ["N", 0.3333, 0.6667, 0.1813], ["N", 0.3333, 0.1667, 0.1813], ["N", 0.5, 0.5, 0.1813], ["N", 0.6667, 0.8333, 0.1813], ["N", 0.5, 0.0, 0.1813], ["N", 0.6667, 0.3333, 0.1813], ["N", 0.8333, 0.6667, 0.1813], ["N", 0.8333, 0.1667, 0.1813], ["Ga", 0.0, 0.5, 0.2233], ["Ga", 0.1667, 0.8333, 0.2233], ["Ga", 0.0, 0.0, 0.2233], ["Ga", 0.1667, 0.3333, 0.2233], ["Ga", 0.3333, 0.6667, 0.2233], ["Ga", 0.3333, 0.1667, 0.2233], ["Ga", 0.5, 0.5, 0.2233], ["Ga", 0.6667, 0.8333, 0.2233], ["Ga", 0.5, 0.0, 0.2233], ["Ga", 0.6667, 0.3333, 0.2233], ["Ga", 0.8333, 0.6667, 0.2233], ["Ga", 0.8333, 0.1667, 0.2233], ["N", 0.1667, 0.6667, 0.2371], ["N", 0.3333, 1.0, 0.2371], ["N", 0.1667, 0.1667, 0.2371], ["N", 0.3333, 0.5, 0.2371], ["N", 0.5, 0.8333, 0.2371], ["N", 0.5, 0.3333, 0.2371], ["N", 0.6667, 0.6667, 0.2371], ["N", 0.8333, 1.0, 0.2371], ["N", 0.6667, 0.1667, 0.2371], ["N", 0.8333, 0.5, 0.2371], ["N", 0.0, 0.8333, 0.2371], ["N", 1.0, 0.3333, 0.2371], ["H", 0.3333, 1.0, 0.259], ["H", 0.1667, 0.1667, 0.259], ["H", 0.3333, 0.5, 0.259], ["H", 0.5, 0.8333, 0.259], ["H", 0.6667, 0.6667, 0.259], ["H", 0.6667, 0.1667, 0.259], ["H", 0.8333, 0.5, 0.259], ["H", 0.0, 0.8333, 0.259], ["H", 1.0, 0.3333, 0.259], ["O", 0.1388, 0.3157, 0.8567], ["Sm", 0.0386, 0.3439, 0.7209], ["Sm", 0.5007, 0.9428, 0.8628], ["Sm", 0.2937, 0.2962, 0.8877], ["Sm", 0.2897, 0.4267, 0.6598], ["O", 0.8068, 0.0889, 0.7093], ["O", 0.2367, 0.1999, 0.803], ["O", 0.734, 0.3635, 0.8222], ["Sm", 0.2409, 0.5633, 0.8636], ["O", 0.9155, 0.102, 0.8281], ["O", 0.3107, 0.2333, 0.6389], ["Sm", 0.5686, 0.516, 0.7232], ["O", 0.4455, 0.4006, 0.8499], ["O", 0.2841, 0.7836, 0.8161], ["Sm", 0.361, 0.6568, 0.7299], ["Mg", 0.8725, 0.5762, 0.8259], ["Mg", 0.7658, 0.9138, 0.8227], ["O", 0.5689, 0.7005, 0.698], ["O", 0.6067, 0.953, 0.8162], ["Sm", 0.9757, 0.593, 0.8906], ["O", 0.8991, 0.1277, 0.9027], ["O", 0.9958, 0.8026, 0.9044], ["O", 0.6861, 0.1666, 0.87], ["O", 0.2054, 0.1281, 0.9234], ["O", 0.1624, 0.2616, 0.7458], ["Mg", 0.6968, 0.7045, 0.6639], ["O", 0.5569, 0.4138, 0.768], ["O", 0.1862, 0.3566, 0.9629], ["O", 0.0149, 0.5216, 0.8453], ["O", 0.0886, 0.2345, 0.6836], ["O", 0.308, 0.4858, 0.9037], ["Sm", 0.7195, 0.3306, 0.7736], ["O", 0.8599, 0.8594, 0.6914], ["Sm", 0.9866, 0.8231, 0.7748], ["O", 0.4618, 0.7164, 0.8529], ["O", 0.5224, 0.112, 0.692], ["O", 0.8318, 0.3442, 0.7323], ["O", 0.2494, 0.0685, 0.6984], ["Sm", 0.3696, 0.8225, 0.9312], ["Sm", 0.7449, 0.2414, 0.6873], ["Sm", 0.407, 0.1499, 0.9412], ["O", 0.2689, 0.5105, 0.8085], ["Sm", 0.5832, 0.295, 0.8592], ["Mg", 0.2858, 0.3616, 0.8253], ["Mg", 0.2066, 0.2065, 0.7101], ["O", 0.529, 0.5206, 0.6452], ["O", 0.6926, 0.4552, 0.696], ["O", 0.6296, 0.8137, 0.9608], ["Sm", 0.3534, 0.9662, 0.7223], ["O", 0.8138, 0.4054, 0.9108], ["O", 0.8552, 0.6501, 0.9612], ["Sm", 0.7216, 0.1753, 0.9217], ["Sm", 0.4424, 0.985, 0.7928], ["O", 0.3614, 0.6714, 0.6433], ["O", 0.3729, 0.0078, 0.9038], ["Mg", 0.5079, 0.7959, 0.669], ["O", 0.0192, 0.0045, 0.6385], ["O", 0.4857, 0.4603, 0.961], ["O", 0.6334, 0.3013, 0.9601], ["O", 0.2197, 0.9746, 0.7743], ["Sm", 0.1718, 0.6533, 0.6699], ["Sm", 0.6092, 0.6349, 0.8621], ["Mg", 0.3521, 0.5108, 0.9445], ["Sm", 0.027, 0.1769, 0.7856], ["O", 0.9588, 0.9611, 0.9607], ["O", 0.4977, 0.1498, 0.7596], ["O", 0.2139, 0.7046, 0.8936], ["O", 0.1717, 0.8213, 0.6416], ["O", 0.8075, 0.1748, 0.6425], ["O", 0.5809, 0.9269, 0.907], ["Sm", 0.9222, 0.5779, 0.7244], ["Sm", 0.8883, 0.056, 0.6659], ["O", 0.3794, 0.8075, 0.696], ["O", 0.2209, 0.5093, 0.6958], ["O", 0.1171, 0.443, 0.6312], ["O", 0.6735, 0.8527, 0.6442], ["O", 0.6681, 0.7081, 0.8135], ["Sm", 0.2063, 0.0041, 0.8259], ["Sm", 0.747, 0.8726, 0.7302], ["O", 0.4987, 0.0173, 0.9596], ["O", 0.7981, 0.688, 0.7436], ["O", 0.4288, 0.0878, 0.8381], ["O", 0.3833, 0.3667, 0.6991], ["Mg", 0.6638, 0.6111, 0.7792], ["O", 0.115, 0.0311, 0.8664], ["Sm", 0.0351, 0.1711, 0.9405], ["O", 0.8464, 0.6816, 0.6442], ["Mg", 0.1809, 0.9684, 0.899], ["O", 0.7959, 0.8771, 0.8654], ["O", 0.883, 0.9541, 0.7724], ["O", 0.5028, 0.3093, 0.905], ["Mg", 0.9313, 0.8169, 0.8637], ["O", 0.1925, 0.8676, 0.9592], ["Mg", 0.3661, 0.223, 0.7703], ["Sm", 0.467, 0.2596, 0.6713], ["Sm", 0.0697, 0.8975, 0.6732], ["O", 0.1238, 0.5569, 0.7459], ["O", 0.9441, 0.4854, 0.6802], ["Mg", 0.7986, 0.5043, 0.6599], ["O", 0.6644, 0.3263, 0.6432], ["O", 0.1096, 0.767, 0.7068], ["O", 0.9384, 0.3231, 0.7912], ["O", 0.316, 0.6496, 0.9619], ["Mg", 0.9685, 0.0862, 0.8669], ["Sm", 0.6743, 0.4948, 0.9325], ["Sm", 0.7402, 0.8704, 0.9202], ["O", 0.9919, 0.8015, 0.8233], ["Mg", 0.0058, 0.822, 0.9464], ["O", 0.9007, 0.5802, 0.7821], ["Sm", 0.8772, 0.2785, 0.8393], ["Sm", 0.4665, 0.7186, 0.8016], ["O", 0.4133, 0.8344, 0.7593], ["Sm", 0.1098, 0.57, 0.7935], ["O", 0.5431, 0.6679, 0.7576], ["O", 0.8456, 0.172, 0.9606], ["O", 0.6395, 0.6508, 0.9091], ["O", 0.8031, 0.5984, 0.863]]}, "definitions": "The barrier for holes is the channel's valence edge less the insulator's, and that for electrons is the insulator's conduction edge less the channel's. By our own rule, the glass's valence edge passes over one filled level for every 20 anions, which in oxides usually puts it 0.2 to 0.7 eV under the highest, and with nitrogen can put it further. Its conduction edge passes over up to as many empty levels that are spread over fewer than ten atoms.", "run_times": ["r²SCAN and HSE06 on the channel's crystal in our DFT code (4 atoms): 11 s on 16 vCPUs (Intel Xeon).", "melt, quench and vibrations of the glass with PET-MAD, 6 runs (101 atoms): 1,497 to 2,161 s each on 4 vCPUs (AMD EPYC).", "r²SCAN relaxation of the glass in our DFT code, 6 runs (101 atoms): 133 to 347 s each on 16 vCPUs (Intel Xeon).", "levels of the glass in our DFT code, once with HSE06 and twice with dielectric-dependent PBE0, 6 runs (101 atoms): 343 to 809 s each on 16 vCPUs (Intel Xeon).", "melt and quench of the insulator on the channel with PET-MAD, 10 runs (285 atoms): 1,226 to 1,801 s each on 16 vCPUs (AMD EPYC, Intel Xeon).", "r²SCAN relaxation of the stack in our DFT code, 10 runs (375 atoms): 490 to 1,207 s each on 16 vCPUs (Intel Xeon)."]}